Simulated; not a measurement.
{"formula": "YPt5Si2", "space_group": "Immm", "property": "plasma frequency and Fermi velocity", "method": {"name": "r²SCAN", "program": "The DFT code and BoltzTraP2 26.3.1", "known_error": "In our tests on 28 metals, its plasma frequencies missed the measured ones by 13% in the median and were mostly too high, most of all in the magnets Fe and FeSn, at 1.7 and 2.6 times the measured."}, "notes": ["BoltzTraP2 interpolated the bands from 645 irreducible k-points. The sums over the Fermi surface are at 300 K, without spin–orbit coupling. The plasma frequency is Drude's, unscreened. All electrons are taken to have one mean free path λ, which isn't calculated. Correlations that make electrons heavier are left out."], "values": {"plasma_frequency_eV": 3.56, "rms_fermi_velocity_1e5_m_per_s": 4.59, "resistivity_times_mean_free_path_1e-16_ohm_m2": 19.8, "lowest_plasma_frequency_eV": 3.1, "highest_plasma_frequency_eV": 3.9, "resistivity_times_mean_free_path_along_best_axis_1e-16_ohm_m2": 14.7, "resistivity_times_mean_free_path_along_worst_axis_1e-16_ohm_m2": 25.7}, "structure": {"cell": {"a": 3.885, "b": 6.987, "c": 9.704}, "sites": [["Y", "2a", 0, 0, 0], ["Pt", "2d", 0.5, 0, 0.5], ["Pt", "8l", 0, 0.2025, 0.3526], ["Si", "4j", 0.5, 0, 0.2534]], "relaxed_in": "r²SCAN", "starting_structure": "a calculated one from the Alexandria database"}, "ground_state": {"method": "r²SCAN", "program": "dft", "energy_above_hull_meV_per_atom": 53, "magnetic_order": "none"}, "notes_on_the_results": {"notes": ["The plasma frequency is 3.90 eV along b, 3.63 along c and 3.10 along a, with a root mean square of 3.56. On their own k-mesh, these sums have 0.38 states per eV and atom at the Fermi level.", "The resistivity times λ is 14.7 × 10⁻¹⁶ Ω m² along b, 22.4 along c and 25.7 along a, with a harmonic mean of 19.8."]}, "run_times": {"this_property": ["r²SCAN single point with band energies (8 atoms, 320 k-points, bands at 98 k-points): 18 s on 4 vCPUs (AMD EPYC).", "r²SCAN single point with band energies, 4 runs (8 atoms, 320 k-points): from 8 s (bands at 645 k-points) to 14 s (bands at 320 k-points) on 16 vCPUs (AMD EPYC), summing to 44 s.", "BoltzTraP2, band interpolation and Boltzmann transport, 3 runs (8 atoms, 5 bands): from 4 s (98 irreducible k-points) to 6 s (645 irreducible k-points) on 4 vCPUs (AMD EPYC), summing to 15 s.", "Together these used 14 vCPU-minutes."]}}